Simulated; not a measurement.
{"property": "adsorption energy", "adsorbate": "SiH2I2", "adsorbate_name": "diiodosilane", "adsorbate_formula": "H2I2Si", "surface": "bare Rh(111)", "series": ["Adsorption of the disubstituted silanes, SiH2X2, on bare Rh(111), changing the group X", "Adsorption of SiH2I2 on the close-packed faces of bare metals, changing the metal"], "definition": "The energy of the slab with one adsorbate, less those of the relaxed clean slab and the free adsorbate, so that a negative one means binding. It has no zero-point, thermal or spin–orbit term.", "method": "Plane-wave PAW DFT, with a dipole correction and Gaussian smearing of 0.2 eV, extrapolated to none. r²SCAN+rVV10 relaxed the slabs at a cutoff of 570 eV with a shifted 2×2 mesh, and their energies are single points with a Γ-centred 3×3 mesh. rev-vdW-DF2 and vdW-DF2 each relaxed the lowest structure and its references again, with no search of its own (so a looser form may be lower in it) and with the slab scaled to its own lattice, at 510 eV (570 for vdW-DF2). The free adsorbate is in a box, at Γ with 0.01 eV of smearing. The DFT code's cutoffs are the middle of a smooth edge, and its single points have its search for lower electronic states. The slab's runs have no spin, though r²SCAN+rVV10 would lower the clean one's free energy at this smearing by 0.10 eV by making it magnetic, which is probably an artefact.", "slab": "The slab was cut from the bulk crystal, with 4 atomic layers. The lowest 2 are held at the bulk's places. Its cell has 64 Rh, and one adsorbate on one side, which is 1.01 per nm².", "search": "The learned potential PET-MAD with D3 and another learned potential proposed poses from 208 starts and 48 further moves. DFT took a few steps in 19 trials, and went on to relax 6. The search was for the whole molecule, and didn't look for its reactions, whose products may lie much lower. Starts were put in contact, so a barrier may lie between the gas and a structure here.", "known_errors": "Against 21 measured energies of atoms, CH₃, CO and NO on late transition metals, most at a higher coverage than ours, r²SCAN+rVV10 failed our check. It missed them by 0.55 eV on average (23% of their mean), always binding too strongly, and changes between like cases by 0.14 eV (38%). The other methods' errors in the energies were 20% in rev-vdW-DF2, 8% in vdW-DF2 and 8% in RPBE. For CO and NO alone r²SCAN+rVV10's error was 51%, and it put CO on another site on 4 of 5 metals where it is measured on top. None of those adsorbates had Si. Against the RPA on its own structures, on Cu, Ru, Mo and TiN, r²SCAN+rVV10 bound molecules more strongly by 0.42 eV on average (44%, in 38 cases), and atoms and radicals by 0.45 eV (12%, in 17). rev-vdW-DF2 did so by 21% and 13%. In 70 random cases, two searches that were at least as thorough as this one differed by over 0.05 eV in five (by up to 1.2 eV, or about 50%), and in a sixth only one of them found a minimum with the molecule whole. So a lower structure is missed in a few per cent or more. In 25 cases, 1.3 to 2 times the area moved the energy by 0.02 eV on average (1%), and 0.19 at most. On ten metallic faces two more held layers moved CO's and O's energies by 0.06 eV on average (2%), and by 0.13 at most.", "outcome": "No start stayed whole when DFT relaxed it, even one that began with no bond to the surface, so there is no value for the whole adsorbate. The rest is for the lowest product of those starts or of the same at other sites, which needn't be the lowest that there is.", "energy_of_that_product_eV": {"r²SCAN+rVV10": -6.05, "rev-vdW-DF2": -5.48, "vdW-DF2": -3.68}, "agreement": "The 3 functionals agree on the sign. They span 2.37 eV, or 39% of r²SCAN+rVV10's value.", "in_r²SCAN+rVV10": {"geometry": {"about": "A bond here is a distance within 0.4 Å of the sum of two covalent radii, or 0.3 Å with H.", "binding": "It is split into SiH (bonded to the surface's Rh), H (bonded to the surface's Rh) and 2 × I (bonded to the surface's Rh). Within the adsorbate 1 Si–H and 2 I–Si bonds opened.", "bonds_to_the_surface": {"adsorbate Si (which had bonds to 2 H and 2 I) to surface Rh": {"ang": [2.27, 2.28, 2.29], "bond_index_ICOBI": [0.66, 0.65, 0.65]}, "adsorbate I (which had bonds to 1 Si) to surface Rh": {"ang": [2.64, 2.64, 2.65, 2.67, 2.68, 2.69], "bond_index_ICOBI": [0.33, 0.33, 0.32, 0.32, 0.3, 0.3]}, "adsorbate H (which had bonds to 1 Si) to surface Rh": {"ang": [1.78, 1.87, 1.88], "bond_index_ICOBI": [0.27, 0.22, 0.21]}}, "height_of_its_lowest_Si_over_the_outermost_Rh_ang": 1.66, "its_most_changed_bonds_free_and_adsorbed_ang": {"Si–H": [[1.475, 1.495]]}, "largest_move_in_the_slab_but_for_H_ang": {"Rh": 0.11}, "shortest_distance_to_its_periodic_images_ang": 4.72}, "rVV10's_term_within_the_whole_eV": -0.84, "bader_charges_e": {"net_on_the_adsorbate's_atoms": 0.73, "at_its_closest_bonds_before_and_after": {"adsorbate Si (which had bonds to 2 H and 2 I)": [2.51, 1.73], "adsorbate I (which had bonds to 1 Si)": [-0.59, -0.08], "adsorbate H (which had bonds to 1 Si)": [-0.67, -0.17], "surface Rh": [-0.06, -0.4]}}, "dipole_of_the_free_adsorbate_debye": 0.78, "work_function_clean_and_covered_eV": [5.23, 4.6], "d_band_centre_of_the_clean_site_from_the_fermi_level_eV": {"Rh": -1.91}, "other_relaxed_structures": [{"binding": "It is split into SiH (bonded to the surface's Rh), H (bonded to the surface's Rh) and 2 × I (bonded to the surface's Rh). Within the adsorbate 1 Si–H and 2 I–Si bonds opened.", "energy_from_the_same_zero_eV": -5.94}], "structure": {"about": "In Å, from the slab's nearest atom, with z along the outward normal.", "cell_ang": [[10.714, 0.0, 0.0], [-5.357, 9.279, 0.0], [0.0, 0.0, 27.0]], "adsorbate": ["Si 0.04 -1.63 1.59", "H -0.02 1.51 0.96", "H 0.02 -1.65 3.09", "I -1.39 -5.51 2.07", "I -4.09 -0.80 2.07"], "nearest_atoms_of_the_slab": ["Rh 0.00 0.00 0.00", "Rh 1.32 2.29 -0.08", "Rh -1.37 2.31 -0.08", "Rh 1.41 -2.40 -0.04", "Rh -1.37 -2.38 -0.04", "Rh -5.41 -0.03 -0.07", "Rh -1.36 -7.04 -0.08", "Rh -2.73 -4.67 -0.06", "Rh -4.04 -2.40 -0.06", "Rh -2.69 -0.01 -0.06", "Rh 0.03 -4.68 -0.06", "Rh -0.03 4.61 -0.11", "Rh 2.68 -0.05 -0.10", "Rh -1.35 0.71 -2.23", "Rh -0.01 3.04 -2.26", "Rh 1.33 0.72 -2.25", "Rh -6.72 -2.38 -0.10", "Rh -4.00 2.30 -0.10", "Rh -0.01 -1.59 -2.23"]}}, "as_the_other_functionals_relaxed_it": {"rev-vdW-DF2": {"lattice_longer_by_percent": 0.6, "bond_from_its_Si_to_Rh_ang": 2.29}, "vdW-DF2": {"lattice_longer_by_percent": 4.3, "bond_from_its_Si_to_Rh_ang": 2.33}}, "orbital_levels_from_the_vacuum_eV": {"about": "An empty level within 1.2 eV of the vacuum is left out.", "r²SCAN+rVV10": {"free_adsorbate": {"highest_filled": -6.93, "lowest_empty": -2.03}}}, "runs_below": "They are those on the slab with its adsorbate, and any that ran out of memory. The references' had like inputs, and are left out with their warnings. The first steps were stopped after six on purpose, which the DFT code can call a failure.", "run_times": ["relaxations with a learned potential, and not DFT (69 atoms): 29 s on one shared H100.", "search for poses with the learned potential PET-MAD-S 1.6.0 and D3 (69 atoms): 1,240 s on 16 vCPUs (AMD EPYC).", "r²SCAN+rVV10 first steps from several poses in the DFT code, 6 runs (69 atoms): 156 to 1,924 s each on 8 vCPUs (AMD EPYC, Intel Xeon).", "r²SCAN+rVV10 relaxation, 6 runs (69 atoms): 452 to 776 s each on 8 vCPUs (AMD EPYC, Intel Xeon).", "r²SCAN+rVV10 single point, 2 runs (69 atoms): 745 to 885 s each on 8 vCPUs (Intel Xeon).", "rev-vdW-DF2 relaxation (69 atoms): 83 s on 8 vCPUs (AMD EPYC).", "rev-vdW-DF2 single point (69 atoms): 81 s on 8 vCPUs (AMD EPYC).", "vdW-DF2 relaxation (69 atoms): 448 s on 8 vCPUs (Intel Xeon).", "vdW-DF2 single point (69 atoms): 154 s on 8 vCPUs (AMD EPYC)."]}